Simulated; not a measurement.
{"formula": "C10H13Cl3CoN4", "space_group": "Cc", "property": "magnetic ground state among collinear orders", "method": {"name": "r²SCAN+rVV10", "program": "dft", "known_error": "On insulators without a U in our tests, it told rightly whether a magnet has a net moment or is an antiferromagnet in 124 of 135, missed measured ordered moments by 0.4 μB on average, and gave an order to 9 of 22 that really have none. Its competing phases and elements may have used any of our builds. Put on one zero, their energies agreed within 0.13 meV per atom in nine of ten, but about one magnetic run in fifty ended in another state."}, "notes": ["The moments are spins alone, and a site's is that within a sphere whose radius is about 0.4 of its atom's shortest bond.", "A label such as N1 counts that element's sites, in the structure's order.", "Without a U, the gap in r²SCAN+rVV10 of a compound with moments on an open d shell can be several times too narrow."], "caution": "Some of these results are doubtful; see the notes after them.", "values": {"magnetic_order": "ferromagnetic", "kind_of_order_is_decided_in_this_method": false, "net_moment_μB_per_formula_unit": 3.0, "magnetisation_T": 0.1, "site_moments_μB": {"Co": 2.4, "N1": 0.03, "Cl1": 0.07, "Cl2": 0.06, "Cl3": 0.07}, "list_of_orders": [{"order": "spins opposed in none of the Co–Co pairs at 7.39 Å and all at 7.46 Å", "energy_meV_per_magnetic_atom": -0.3}, {"order": "spins opposed in all of the Co–Co pairs at 7.39 Å and all at 7.46 Å", "energy_meV_per_magnetic_atom": -0.3}, {"order": "spins opposed in half of the Co–Co pairs at 7.39 Å and all at 7.46 Å", "energy_meV_per_magnetic_atom": -0.3}, {"order": "spins opposed in all of the Co–Co pairs at 7.39 Å and none at 7.46 Å", "energy_meV_per_magnetic_atom": 0.0}, {"order": "parallel spins", "energy_meV_per_magnetic_atom": 0}]}, "structure": {"cell": {"a": 12.592, "b": 7.997, "c": 13.89, "beta": 106.19}, "sites": [["Co", "4a", 0.0011, 0.1576, 0.0028], ["C", "4a", 0.0092, 0.4477, 0.1256], ["C", "4a", 0.0282, 0.4485, 0.7074], ["C", "4a", 0.0511, 0.2092, 0.2252], ["C", "4a", 0.0615, 0.4794, 0.3029], ["C", "4a", 0.0729, 0.309, 0.3122], ["C", "4a", 0.244, 0.2217, 0.5937], ["C", "4a", 0.2515, 0.3918, 0.5855], ["C", "4a", 0.2699, 0.1444, 0.6882], ["C", "4a", 0.2855, 0.4902, 0.6728], ["C", "4a", 0.3037, 0.2419, 0.7717], ["N", "4a", 0.021, 0.2795, 0.1328], ["N", "4a", 0.0582, 0.0415, 0.2325], ["N", "4a", 0.2955, 0.3445, 0.1713], ["N", "4a", 0.3106, 0.4101, 0.7626], ["H", "4a", 0.0169, 0.3151, 0.6965], ["H", "4a", 0.0403, 0.03, 0.6699], ["H", "4a", 0.0771, 0.442, 0.8688], ["H", "4a", 0.0906, 0.0131, 0.8001], ["H", "4a", 0.0954, 0.2479, 0.3846], ["H", "4a", 0.22, 0.145, 0.5269], ["H", "4a", 0.2341, 0.4542, 0.5137], ["H", "4a", 0.265, 0.0106, 0.696], ["H", "4a", 0.2751, 0.2846, 0.1044], ["H", "4a", 0.3214, 0.2791, 0.2365], ["H", "4a", 0.3267, 0.1949, 0.8477], ["H", "4a", 0.3373, 0.4783, 0.8268], ["H", "4a", 0.4828, 0.0028, 0.5499], ["Cl", "4a", 0.1601, 0.1629, 0.958], ["Cl", "4a", 0.3637, 0.2018, 0.3933], ["Cl", "4a", 0.4541, 0.3862, 0.0037]], "relaxed_in": "r²SCAN+rVV10", "starting_structure": "a measured one from the Crystallography Open Database"}, "ground_state": {"method": "r²SCAN+rVV10", "program": "dft", "energy_above_hull_meV_per_atom": 168}, "notes_on_the_results": {"notes": ["By their coarse meshes of k-points, the list's energies can be several meV off.", "Its volume ends 7% smaller than in the measured structure from which it began. The calculation leaves out thermal and zero-point expansion.", "The magnetic order is undecided, since the lowest states are too close to rank with confidence. One of them has opposed spins and no net moment, and the values are for another. The spins lie 7.4 Å or more apart and hardly couple, so they would be paramagnetic at all but the lowest temperatures.", "No state is clearly lower than this one, of those found from seven collinear starts. The list's distances and energies, per Co, are from rougher runs with fewer k-points, on the structure relaxed from parallel spins. With the full k-points, and relaxed only where that promised a gain, the best other state lies 0.3 meV per Co lower. That is so slight that parallel spins are shown by convention. The gap depends on the order: in r²SCAN+rVV10 and on the same k-points, another state, with opposed spins and no net moment, has a gap that is 0.07 eV wider. The list leaves out further states, from 0.0 up."]}}